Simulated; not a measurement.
{"material": "amorphous SiO₂/largely crystalline HfO₂ with an oxide layer of 75% Li and 25% Al", "family": "dipole layers between amorphous silica and largely crystalline hafnia", "design": {"dopant": "Al", "codopant": "Li", "share": 75}, "added_cations_1e14_per_cm2": {"Al": 1.81, "Li": 5.44}, "method": "Learned potentials made this structure. NEP89 quenched the two films, and PET-MAD relaxed them, and then, with every mass set to 25 u, melted the middle of the stack at 5000 K, held it at 3200 K for 4.5 ps, cooled it to 1400 K in 9 ps and then to 100 K, and relaxed it. r²SCAN at 500 eV (PAW, Γ point, dipole correction) then relaxed it for up to 12 steps, towards 0.12 eV/Å. Atoms tagged 0 stayed where the potentials put them, and those tagged 2 moved as one body. The undoped stacks' and crystalline oxides' values were calculated beforehand in the DFT code, with the same PAW files. A threshold shift is the vacuum step of a blank, which is the same stack with a layer of HfO₂, less this stack's.", "check_against_measurements": "This method missed its check: for six elements, differences between mean shifts were 0.32 V off, where 0.25 was allowed and predicting no change gives 0.44. That supports a large change's direction, and not its size. The other quantities are unchecked. Measured with Al alone, in other stacks: +40 mV for each 10¹⁴/cm² (Suarez-Segovia et al., IEEE Electron Device Letters), and +0.12 V for 0.56 nm of its oxide (Zheng et al., IEEE Transactions on Electron Devices, 2022). No measured shift was compared for Li.", "limits": "There is no silicon channel, gate metal or fixed charge, and the layer was put at the interface by hand. The potentials have no explicit long-range electrostatics. PET-MAD's energies favour large dipoles more than r²SCAN's do, so it probably exaggerates differences between layers. The slab's free faces can set its gap. The melt's height is fixed by an assumed volume for each oxide, which the added thickness mostly repeats.", "note": "This is one small glass. Its step scatters from glass to glass by 0.6 to 1.2 V, depending on the layer, so only the mean of many is a prediction. A state's shares are as the DFT code divides it among the atoms, and another division would give other shares.", "zero_of_the_shifts": "The blank only adds HfO₂ to HfO₂, which should shift nothing, yet its vacuum step lies 0.26 ± 0.05 V from that of the stack with no layer, for an unknown cause. So the zero of these shifts is unsure by about that much, and those from the blank were mostly more negative than the measured ones.", "threshold_shift_of_all_cells_V": {"mean": -0.633, "standard_error": 0.081, "cells": 126, "mean_from_the_stack_with_no_layer": -0.372}, "r2SCAN": {"vacuum_step_hafnia_less_silica_eV": -1.451, "slab_gap_eV": 4.408, "highest_filled_state_shares": {"O": 0.94, "Si": 0.05, "Hf": 0.0, "Li": 0.01, "Al": 0.0}, "lowest_empty_state_shares": {"O": 0.4, "Si": 0.0, "Hf": 0.59, "Li": 0.01, "Al": 0.0}, "threshold_shift_V": -0.167, "largest_force_left_eV_per_angstrom": 0.088, "dopants": {"Al": {"effective_coordination_number": 3.99, "oxygen_bond_angstrom": 1.769, "share_of_its_oxygens_on_Si": 0.62, "share_of_its_oxygens_on_Hf": 0.38}, "Li": {"effective_coordination_number": 2.85, "oxygen_bond_angstrom": 1.986, "share_of_its_oxygens_on_Si": 0.47, "share_of_its_oxygens_on_Hf": 0.65}}, "Si_O_Si_bridges": 41, "oxygens_on_one_Si": 14, "O_O_bonds": 0}, "structure_from_the_learned_potentials": {"cell_angstrom": [10.5, 10.5, 28.0], "elements": "O O O O O O Si Si O Si Si O Si Si O O O Si O O O O O Si O Si O O O O O O Si O O Si Si Si O Si O O O O Si O O O Si O O Si Si Si O Si O O O Si O Si O O O Si O O O Si O O O Hf O Hf O O Hf O O O O O Hf Hf O O O O O O Hf O Hf O O O O Hf O O O O O O Hf Hf Hf Hf O O Hf O O O Hf Hf O O O Hf O O O Hf Hf Hf O Hf O O O Hf Hf O O Hf O O O O O Hf Li O O Al Li Li Li O Li O Al O Li O", "tags": "01001011010111000000111110000110010111011001010100001110001000111111111121122112221212221211211211112221111212112222212221212222212112111211211111111111111111", "positions_angstrom": [[6.141, 8.973, 7.505], [0.162, 5.835, 11.789], [9.391, 1.949, 9.265], [10.166, 5.298, 6.459], [0.902, 7.606, 9.988], [6.963, 2.756, 8.617], [8.078, 3.475, 9.608], [5.334, 1.458, 12.46], [1.742, 6.793, 5.687], [4.492, 9.821, 10.754], [8.683, 5.002, 7.065], [8.809, 0.498, 11.355], [10.178, 5.874, 13.358], [4.973, 6.393, 15.694], [5.403, 3.307, 6.66], [3.148, 7.397, 7.864], [1.824, 9.548, 8.188], [3.17, 6.574, 6.459], [3.683, 3.306, 8.637], [4.172, 9.455, 9.254], [5.848, 9.12, 11.268], [9.332, 7.203, 13.664], [7.094, 8.009, 13.188], [3.058, 3.845, 10.059], [3.212, 9.28, 11.56], [0.199, 6.823, 6.209], [8.494, 9.266, 6.781], [4.538, 7.1, 5.731], [6.724, 8.22, 5.21], [2.345, 2.647, 10.941], [2.691, 6.641, 11.596], [7.877, 6.436, 6.844], [0.592, 8.653, 8.775], [1.8, 4.928, 9.886], [10.077, 9.801, 9.258], [9.036, 0.459, 9.689], [3.023, 7.951, 12.482], [8.87, 3.383, 14.491], [7.638, 0.006, 9.019], [5.866, 7.783, 12.188], [4.679, 7.794, 16.47], [3.407, 5.007, 6.711], [8.854, 4.558, 8.638], [2.971, 10.016, 15.142], [5.357, 8.448, 6.148], [4.513, 7.678, 13.101], [4.016, 9.436, 6.49], [4.113, 2.442, 12.993], [8.147, 7.855, 5.999], [7.968, 3.675, 6.38], [6.979, 1.038, 6.672], [7.304, 10.127, 7.493], [2.495, 2.366, 12.58], [5.647, 5.253, 10.189], [7.422, 3.383, 15.219], [4.506, 4.257, 7.626], [0.11, 7.644, 7.611], [5.345, 5.358, 8.54], [0.815, 5.729, 14.455], [3.329, 9.028, 7.938], [9.567, 7.525, 5.231], [6.842, 2.643, 7.008], [8.971, 2.016, 13.551], [1.467, 4.932, 17.064], [4.724, 0.885, 11.067], [8.359, 1.939, 12.042], [4.327, 4.496, 10.814], [1.613, 7.804, 16.795], [5.855, 6.602, 11.064], [1.358, 6.26, 10.783], [5.474, 0.54, 13.778], [1.79, 8.336, 13.394], [10.311, 3.62, 22.788], [3.128, 9.139, 17.151], [8.453, 8.11, 16.089], [10.309, 10.311, 21.263], [5.06, 9.193, 20.976], [6.8, 5.17, 19.116], [4.997, 6.664, 18.692], [5.059, 6.471, 20.777], [5.06, 3.941, 20.967], [6.807, 3.622, 22.786], [5.694, 2.889, 17.863], [8.559, 9.196, 20.97], [4.904, 1.232, 18.621], [6.809, 5.06, 21.257], [10.312, 6.427, 22.728], [10.307, 1.178, 22.74], [6.85, 0.401, 19.04], [1.558, 9.191, 20.971], [10.313, 10.495, 19.253], [3.322, 5.329, 19.133], [1.558, 7.719, 22.36], [3.35, 10.316, 19.076], [2.234, 4.504, 15.078], [8.56, 3.946, 20.974], [8.254, 3.011, 17.976], [6.755, 7.74, 18.51], [8.576, 5.409, 17.064], [8.762, 1.097, 18.576], [5.067, 1.22, 20.779], [8.559, 6.473, 20.774], [3.306, 8.867, 22.79], [4.742, 0.247, 16.849], [3.297, 7.77, 18.702], [3.21, 2.779, 15.692], [4.109, 1.106, 15.145], [1.559, 2.472, 22.365], [8.461, 6.706, 18.646], [5.059, 7.72, 22.363], [8.959, 0.099, 16.909], [0.114, 2.372, 18.375], [10.311, 5.058, 21.257], [3.31, 6.424, 22.732], [1.564, 6.468, 20.774], [10.308, 8.868, 22.787], [3.309, 10.305, 21.262], [10.252, 9.009, 16.602], [6.808, 6.428, 22.731], [6.81, 8.869, 22.789], [8.56, 1.226, 20.779], [1.618, 1.112, 18.718], [1.561, 3.939, 20.97], [9.071, 4.674, 13.572], [3.31, 3.618, 22.787], [3.31, 5.057, 21.257], [8.558, 7.723, 22.359], [5.061, 2.474, 22.361], [3.312, 1.176, 22.732], [10.123, 4.038, 17.463], [1.555, 1.219, 20.782], [6.505, 6.22, 15.172], [6.99, 4.446, 10.407], [6.81, 10.311, 21.264], [6.875, 4.231, 16.918], [8.868, 3.185, 11.132], [10.055, 3.172, 15.586], [8.56, 2.473, 22.366], [10.146, 7.73, 18.357], [0.068, 9.891, 14.812], [6.814, 1.178, 22.739], [1.443, 10.333, 17.209], [10.308, 5.273, 19.123], [1.581, 6.519, 18.473], [3.736, 3.894, 17.874], [6.756, 2.11, 12.116], [1.808, 3.584, 13.336], [7.846, 7.291, 14.646], [6.956, 3.25, 19.306], [0.184, 3.092, 10.204], [8.834, 8.722, 12.615], [5.1, 5.376, 17.048], [7.104, 9.114, 17.14], [1.959, 0.937, 13.087], [1.599, 9.951, 14.004], [3.184, 2.322, 18.617], [9.705, 0.988, 15.24], [3.771, 5.717, 14.88]]}, "structure_after_r2SCAN": {"cell_angstrom": [10.5, 10.5, 28.0], "elements": "O O O O O O Si Si O Si Si O Si Si O O O Si O O O O O Si O Si O O O O O O Si O O Si Si Si O Si O O O O Si O O O Si O O Si Si Si O Si O O O Si O Si O O O Si O O O Si O O O Hf O Hf O O Hf O O O O O Hf Hf O O O O O O Hf O Hf O O O O Hf O O O O O O Hf Hf Hf Hf O O Hf O O O Hf Hf O O O Hf O O O Hf Hf Hf O Hf O O O Hf Hf O O Hf O O O O O Hf Li O O Al Li Li Li O Li O Al O Li O", "tags": "01001011010111000000111110000110010111011001010100001110001000111111111121122112221212221211211211112221111212112222212221212222212112111211211111111111111111", "positions_angstrom": [[6.141, 8.973, 7.505], [0.18, 5.858, 11.781], [9.391, 1.949, 9.265], [10.166, 5.298, 6.459], [0.912, 7.62, 9.988], [6.963, 2.756, 8.617], [8.076, 3.482, 9.608], [5.333, 1.496, 12.421], [1.742, 6.793, 5.687], [4.504, 9.855, 10.74], [8.683, 5.002, 7.065], [8.805, 0.52, 11.352], [10.176, 5.917, 13.341], [4.974, 6.45, 15.658], [5.403, 3.307, 6.66], [3.148, 7.397, 7.864], [1.824, 9.548, 8.188], [3.17, 6.574, 6.459], [3.683, 3.306, 8.637], [4.172, 9.455, 9.254], [5.854, 9.148, 11.251], [9.334, 7.248, 13.638], [7.095, 8.052, 13.168], [3.065, 3.865, 10.051], [3.23, 9.328, 11.564], [0.199, 6.823, 6.209], [8.494, 9.266, 6.781], [4.538, 7.1, 5.731], [6.724, 8.22, 5.21], [2.342, 2.666, 10.919], [2.711, 6.677, 11.584], [7.877, 6.436, 6.844], [0.592, 8.653, 8.775], [1.82, 4.958, 9.878], [10.077, 9.801, 9.258], [9.036, 0.46, 9.686], [3.034, 7.99, 12.471], [8.865, 3.429, 14.468], [7.638, 0.006, 9.019], [5.871, 7.811, 12.168], [4.658, 7.854, 16.417], [3.407, 5.007, 6.711], [8.854, 4.558, 8.638], [2.957, 10.058, 15.111], [5.357, 8.448, 6.148], [4.522, 7.712, 13.09], [4.016, 9.436, 6.49], [4.114, 2.479, 12.949], [8.147, 7.855, 5.999], [7.968, 3.675, 6.38], [6.979, 1.038, 6.672], [7.304, 10.127, 7.493], [2.49, 2.409, 12.559], [5.65, 5.267, 10.191], [7.417, 3.434, 15.195], [4.506, 4.257, 7.626], [0.11, 7.644, 7.611], [5.345, 5.358, 8.54], [0.81, 5.775, 14.442], [3.329, 9.028, 7.938], [9.567, 7.525, 5.231], [6.842, 2.643, 7.008], [8.962, 2.057, 13.535], [1.476, 4.993, 17.027], [4.736, 0.923, 11.023], [8.358, 1.968, 12.025], [4.331, 4.509, 10.815], [1.603, 7.873, 16.777], [5.86, 6.626, 11.049], [1.378, 6.281, 10.782], [5.465, 0.569, 13.734], [1.791, 8.372, 13.371], [10.309, 3.725, 22.752], [3.124, 9.212, 17.123], [8.455, 8.173, 16.068], [10.307, 10.415, 21.227], [5.058, 9.297, 20.94], [6.804, 5.259, 19.077], [4.999, 6.742, 18.655], [5.057, 6.575, 20.74], [5.058, 4.045, 20.93], [6.806, 3.726, 22.75], [5.696, 2.964, 17.836], [8.557, 9.3, 20.934], [4.904, 1.306, 18.574], [6.807, 5.164, 21.22], [10.31, 6.531, 22.692], [10.305, 1.282, 22.704], [6.85, 0.483, 19.01], [1.556, 9.295, 20.935], [10.305, 10.58, 19.214], [3.326, 5.406, 19.097], [1.557, 7.823, 22.324], [3.348, 10.393, 19.039], [2.235, 4.551, 15.046], [8.558, 4.05, 20.938], [8.256, 3.108, 17.955], [6.753, 7.82, 18.467], [8.583, 5.485, 17.02], [8.763, 1.189, 18.539], [5.065, 1.324, 20.743], [8.557, 6.577, 20.738], [3.304, 8.971, 22.754], [4.738, 0.318, 16.802], [3.303, 7.845, 18.666], [3.189, 2.816, 15.637], [4.089, 1.145, 15.091], [1.557, 2.576, 22.329], [8.458, 6.778, 18.605], [5.057, 7.824, 22.327], [8.957, 0.181, 16.88], [0.114, 2.449, 18.334], [10.31, 5.162, 21.221], [3.308, 6.528, 22.696], [1.562, 6.572, 20.738], [10.306, 8.972, 22.751], [3.307, 10.409, 21.226], [10.249, 9.08, 16.588], [6.807, 6.532, 22.695], [6.808, 8.973, 22.753], [8.558, 1.33, 20.743], [1.614, 1.193, 18.678], [1.559, 4.043, 20.934], [9.069, 4.716, 13.544], [3.309, 3.722, 22.751], [3.308, 5.161, 21.221], [8.557, 7.827, 22.322], [5.059, 2.578, 22.325], [3.31, 1.28, 22.695], [10.126, 4.114, 17.433], [1.554, 1.323, 20.746], [6.51, 6.276, 15.147], [6.987, 4.448, 10.405], [6.808, 10.415, 21.228], [6.88, 4.308, 16.886], [8.885, 3.209, 11.122], [10.047, 3.223, 15.565], [8.558, 2.577, 22.329], [10.138, 7.812, 18.344], [0.066, 9.931, 14.782], [6.812, 1.283, 22.703], [1.439, 10.407, 17.174], [10.311, 5.356, 19.085], [1.587, 6.584, 18.432], [3.738, 3.966, 17.847], [6.759, 2.145, 12.088], [1.814, 3.641, 13.297], [7.852, 7.345, 14.627], [6.95, 3.33, 19.281], [0.206, 3.09, 10.159], [8.836, 8.79, 12.624], [5.097, 5.445, 17.015], [7.113, 9.215, 17.109], [1.95, 0.981, 13.066], [1.596, 9.987, 13.972], [3.187, 2.389, 18.577], [9.674, 1.018, 15.196], [3.779, 5.753, 14.85]]}, "run_times": ["melt and quench of 2 cells with the learned potential PET-MAD, 64 runs (158 atoms): 1,994 to 8,509 s each on 4 vCPUs (AMD EPYC, Intel Xeon).", "r²SCAN relaxation, 126 runs (158 atoms): 89 to 1,089 s each on 16 vCPUs (AMD EPYC, Intel Xeon).", "HSE06 single point, 4 runs (158 atoms): 384 to 628 s each on 16 vCPUs (AMD EPYC, Intel Xeon)."]}